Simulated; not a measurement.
{"formula": "Na2AgMnBr6", "space_group": "P1", "property": "plasma frequency and Fermi velocity", "method": {"name": "r²SCAN+U+rVV10 (U = 1.7 eV on Mn)", "program": "The DFT code and BoltzTraP2 26.3.1", "known_error": "In our tests on 28 metals, its plasma frequencies missed the measured ones by 13% in the median and were mostly too high, most of all in the magnets Fe and FeSn, at 1.7 and 2.6 times the measured."}, "notes": ["BoltzTraP2 interpolated the bands from 1099 irreducible k-points. The sums over the Fermi surface are at 300 K, without spin–orbit coupling. The plasma frequency is Drude's, unscreened. All electrons are taken to have one mean free path λ, which isn't calculated. Correlations that make electrons heavier are left out.", "These figures depend on the U, and this method can leave a real Mott insulator metallic.", "These are the figures of the magnetic order that is given, and can change much with that order.", "The remaining notes are on the crystal's structure and ground state.", "r²SCAN+U+rVV10 can choose the wrong magnetic order, or give one to a crystal that really has none."], "caution": "Some of these results are doubtful; see the notes after them.", "structure": {"cell": {"a": 7.046, "b": 7.146, "c": 7.374, "alpha": 61.98, "beta": 61.58, "gamma": 59.54}, "sites": [["Na", "1a", 0, 0, 0], ["Na", "1a", 0.4948, 0.4914, 0.5132], ["Ag", "1a", 0.1998, 0.1949, 0.4103], ["Mn", "1a", 0.6974, 0.6923, 0.9152], ["Br", "1a", 0.0523, 0.8129, 0.6846], ["Br", "1a", 0.3383, 0.5741, 0.1611], ["Br", "1a", 0.4457, 0.0558, 0.6757], ["Br", "1a", 0.5721, 0.9248, 0.1738], ["Br", "1a", 0.8237, 0.4405, 0.6768], ["Br", "1a", 0.9341, 0.3262, 0.1711]], "relaxed_in": "r²SCAN+U+rVV10 (U = 1.7 eV on Mn)", "starting_structure": "a calculated one from the Alexandria database"}, "values": {"plasma_frequency_eV": 1.28, "rms_fermi_velocity_1e5_m_per_s": 3.25, "resistivity_times_mean_free_path_1e-16_ohm_m2": 105, "lowest_plasma_frequency_eV": 1.11, "highest_plasma_frequency_eV": 1.45, "resistivity_times_mean_free_path_along_best_axis_1e-16_ohm_m2": 83.7, "resistivity_times_mean_free_path_along_worst_axis_1e-16_ohm_m2": 146, "spin_polarisation_of_current_percent": 100}, "ground_state": {"method": "r²SCAN+U+rVV10", "program": "dft", "energy_above_hull_meV_per_atom": 39, "magnetic_order": "ferromagnetic"}, "notes_on_the_results": {"notes": ["The plasma frequency is 1.45 eV at 17° from the normal to the ab plane, 1.24 at 5° from [1−10] and 1.11 at 17° from [110], with a root mean square of 1.28.", "The resistivity times λ is 83.7 × 10⁻¹⁶ Ω m² at 15° from c, 103 at 8° from [1−10] and 146 at 17° from [11−1], with a harmonic mean of 105.", "The mean plasma frequency is 1.28 eV for the majority spin and 0.00 eV for the minority spin, which add in squares. In these sums the two spins have 0.16 and 0.00 states per eV and atom. With one relaxation time, the current's spin polarisation is 100%, in favour of the majority spin.", "In this method it has few carriers, whose number rests on a slight overlap of the bands, so these figures are only rough.", "The remaining notes are on the crystal's structure and ground state.", "The crystal comes out as a metal with its U, which suits insulators: a U favours moments, and an order of charges or orbitals that would open a gap can be missed."]}, "run_times": {"this_property": ["r²SCAN+U+rVV10 single point with band energies, 6 runs (10 atoms, 392 k-points, spin-polarised): from 49 s (bands at 172 k-points) to 2.4 min (bands at 320 k-points) on 16 vCPUs, summing to 11 min.", "BoltzTraP2, band interpolation and Boltzmann transport, 3 runs (10 atoms, 4 bands): from 3 s (406 irreducible k-points) to 5 s (1,099 irreducible k-points) on 4 vCPUs (AMD EPYC), summing to 12 s.", "Together these used 2.9 vCPU-hours."]}}